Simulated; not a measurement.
{"formula": "Sc2CoAg", "space_group": "P4/mmm", "property": "altermagnetism and spin splitting", "method": {"name": "r²SCAN", "program": "dft", "known_error": "Its classing of a given order agreed with a second analysis for all 137 antiferromagnets in our tests, so it is as sure as the calculated order and structure."}, "notes": ["The remaining notes are on the crystal's structure and ground state.", "r²SCAN can give a metal moments that are too large, or that the real one lacks, and can choose the wrong order."], "values": {"is_altermagnet": false, "largest_spin_moment_within_a_sphere_μB": 1.39}, "structure": {"cell": {"a": 3.202, "c": 6.936}, "sites": [["Sc", "2g", 0, 0, 0.2201], ["Co", "1c", 0.5, 0.5, 0], ["Ag", "1d", 0.5, 0.5, 0.5]], "relaxed_in": "r²SCAN", "starting_structure": "a calculated one from the Alexandria database"}, "ground_state": {"method": "r²SCAN", "program": "dft", "energy_above_hull_meV_per_atom": 0, "magnetic_order": "antiferromagnetic"}, "notes_on_the_results": {"notes": ["In the calculated order, spins are parallel out to 6.40 Å, and opposed in all of the Co–Co pairs at 6.94 Å and in none at 7.16 Å. The real crystal's pattern can be another.", "It isn't an altermagnet, since a translation takes one spin's atoms to the other's, which makes the two spins' bands the same at every k-point. None of the orders that were searched is one."]}}